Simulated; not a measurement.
{"formula": "C11H14O2S", "space_group": "P2_1", "property": "orbital make-up of the electronic states", "method": {"name": "r²SCAN+rVV10, with Löwdin's projections of the states", "program": "our DFT code", "known_error": "In our tests on 61 crystals, our DFT code and VASP agreed within 0.05 eV on a centre and 1 point on a share nine times in ten, but another choice of orbitals often changes a share by 10 to 60% of itself, and typically moves a centre by 0.1 eV, or by 0.3 for an early metal's d and 0.7 for a metal's p."}, "notes": ["Our DFT code projects the states on free atoms' orbitals, made orthogonal by Löwdin's method, and our own script averages over energy, so counts and shares are approximate.", "A shell's centre is the mean energy of the middle 80% of its filled states, over all its element's atoms, and its marks are the means around their 10% and 90% points. Its count includes its share of the bonds, so a formally empty shell has one too.", "What a shell has below the lowest energy that is counted, as in the 2s bands of N, O and F, is left out, so its count can be short.", "Energies are from the valence-band top, and states are counted down to −12 eV. A shell may have gaps between its marks, so its centre is a mean and needn't be a level. Weight in a distant band can pull a mark far out, and the centre too.", "The shares of the highest filled and the lowest empty state are means over any states that are degenerate with them. Those within 0.3 eV can differ, since a flatter band nearby can outweigh that state.", "The rest of the states lies in shells that aren't named, such as most elements' outer s, or in no orbital, as between the atoms.", "The remaining notes are on the crystal's structure and ground state.", "In a crystal of molecules, the gap in r²SCAN+rVV10 was typically 35 to 45% narrower than by G₀W₀ in our tests."], "values": {"filled_shells": {"C 2p": {"electrons_per_atom": 2.9, "centre_eV": -4.7, "lower_mark_eV": -9.0, "upper_mark_eV": -1.1}, "H 1s": {"electrons_per_atom": 0.7, "centre_eV": -5.27, "lower_mark_eV": -9.7, "upper_mark_eV": -2.5}, "O 2p": {"electrons_per_atom": 4.6, "centre_eV": -3.04, "lower_mark_eV": -7.3, "upper_mark_eV": -0.3}, "S 3p": {"electrons_per_atom": 2.8, "centre_eV": -4.38, "lower_mark_eV": -8.3, "upper_mark_eV": -0.3}}, "shares_within_0.3_eV_of_the_valence_band_top_percent": {"O 2p": 51, "S 3p": 20, "C 2p": 17, "H 1s": 3, "the rest": 9}, "shares_within_0.3_eV_of_the_conduction_band_bottom_percent": {"C 2p": 88, "H 1s": 1, "S 3p": 1, "O 2p": 1, "the rest": 9}, "shares_of_the_highest_filled_state_percent": {"O 2p": 54, "S 3p": 19, "C 2p": 16, "H 1s": 2, "the rest": 9}, "shares_of_the_lowest_empty_state_percent": {"C 2p": 86, "S 3p": 2, "H 1s": 1, "O 2p": 1, "the rest": 10}}, "structure": {"cell": {"a": 7.378, "b": 5.919, "c": 11.153, "beta": 91.54}, "sites": [["C", "2a", 0.0061, 0, 0.3047], ["C", "2a", 0.0843, 0.1863, 0.3837], ["C", "2a", 0.1188, 0.4086, 0.3188], ["C", "2a", 0.1809, 0.9895, 0.9895], ["C", "2a", 0.2185, 0.1499, 0.9028], ["C", "2a", 0.27, 0.7822, 0.9897], ["C", "2a", 0.3435, 0.1025, 0.8154], ["C", "2a", 0.3974, 0.7364, 0.9029], ["C", "2a", 0.4272, 0.3557, 0.2798], ["C", "2a", 0.4346, 0.8961, 0.8148], ["C", "2a", 0.439, 0.1204, 0.3353], ["H", "2a", 0.0108, 0.7245, 0.5454], ["H", "2a", 0.0446, 0.3607, 0.6419], ["H", "2a", -0.0077, 0.4611, 0.2738], ["H", "2a", 0.1075, 0.5697, 0.7485], ["H", "2a", 0.0841, 1.03, 0.0575], ["H", "2a", 0.1046, 0.9313, 0.2432], ["H", "2a", 0.151, 0.3122, 0.904], ["H", "2a", 0.161, 0.5404, 0.3831], ["H", "2a", 0.2429, 0.6565, 0.0579], ["H", "2a", 0.3709, 0.226, 0.7463], ["H", "2a", 0.3965, -0.0107, 0.2715], ["H", "2a", 0.4247, 0.5868, 0.6287], ["H", "2a", 0.4496, 0.4819, 0.3511], ["H", "2a", 0.4681, 0.5758, 0.9052], ["O", "2a", 0.2497, 0.3914, 0.2279], ["O", "2a", 0.2785, 0.8561, 0.4941], ["S", "2a", 0.2934, 0.1025, 0.463]], "relaxed_in": "r²SCAN+rVV10", "starting_structure": "a measured one from the Crystallography Open Database"}, "ground_state": {"method": "r²SCAN+rVV10", "program": "our DFT code", "energy_above_hull_meV_per_atom": 177, "magnetic_order": "none"}, "notes_on_the_results": {"notes": ["The remaining notes are on the crystal's structure and ground state.", "Its volume ends 6% smaller than in the measured structure from which it began. The calculation leaves out thermal and zero-point expansion."]}, "run_times": {"this_property": ["Our DFT code, r²SCAN+rVV10 single point with density of states (56 atoms, 60 k-points, 400-point k-mesh for the density of states): 2.8 min on 16 vCPUs (Intel Xeon)."]}}